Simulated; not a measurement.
{"formula": "MnFe2SnN", "space_group": "P4/mmm", "property": "magnetic ground state among collinear orders", "method": {"name": "r²SCAN", "program": "dft", "known_error": "On metals of V to Ni other than oxides and halides in our tests, it told rightly whether a magnet has a net moment or is an antiferromagnet in 82 of 96, made strong magnets' net moments 14% too large on average, and gave moments to 13 of 22 that have no magnetic order. Its competing phases and elements may have used any of our builds. Put on one zero, their energies agreed within 0.13 meV per atom in nine of ten, but about one magnetic run in fifty ended in another state."}, "notes": ["The moments are spins alone, and a site's is that within a sphere whose radius is about 0.4 of its atom's shortest bond.", "The values with spin–orbit coupling rest on a further run, with no atom moved and the spins started along c. All the others leave it out.", "Moments that are too large can reverse the polarisation's sign, as they do in iron.", "In our tests r²SCAN made most magnetic metals' net moments too large, a few by over half. A weak moment can be several times too large, and even a large one may not be real.", "r²SCAN puts the magnetic metals Cr, Fe and Co too low in energy beside many of their compounds, so this crystal's energy above the hull may be too high."], "caution": "Some of these results are doubtful; see the notes after them.", "structure": {"cell": {"a": 3.923, "c": 4.122}, "sites": [["Mn", "1a", 0, 0, 0], ["Fe", "2e", 0, 0.5, 0.5], ["Sn", "1c", 0.5, 0.5, 0], ["N", "1b", 0, 0, 0.5]], "relaxed_in": "r²SCAN", "starting_structure": "a calculated one from the Alexandria database"}, "values": {"magnetic_order": "ferrimagnetic", "kind_of_order_is_decided_in_this_method": true, "net_moment_μB_per_formula_unit": 1.72, "magnetisation_T": 0.32, "site_moments_μB": {"Mn": -3.03, "Fe": 2.36, "N": 0.06}, "spin_polarisation_at_fermi_level_percent": -34, "with_spin_orbit": {"sizes_of_spin_moments_μB": {"Mn": 3.03, "Fe": 2.37}, "net_spin_moment_μB_per_formula_unit": 1.75}, "without_it_on_the_same_k_points": {"sizes_of_spin_moments_μB": {"Mn": 3.03, "Fe": 2.37}, "net_spin_moment_μB_per_formula_unit": 1.76}, "list_of_orders": [{"order": "the ground state's order (spins opposed in none of the Fe–Fe pairs at 2.78 Å, all of the Fe–Mn pairs at 2.85 Å, none of the bridged Fe–Fe pairs at 3.93 Å and none of the Mn–Mn pairs at 4.13 Å)", "energy_meV_per_magnetic_atom": -93}, {"order": "spins opposed in half of the Fe–Fe pairs at 2.78 Å, half of the Fe–Mn pairs at 2.85 Å, all of the bridged Fe–Fe pairs at 3.93 Å and all of the Mn–Mn pairs at 4.13 Å", "energy_meV_per_magnetic_atom": -39}, {"order": "spins opposed in all of the Fe–Fe pairs at 2.78 Å, half of the Fe–Mn pairs at 2.85 Å, none of the bridged Fe–Fe pairs at 3.93 Å and none of the Mn–Mn pairs at 4.13 Å", "energy_meV_per_magnetic_atom": -19.3}, {"order": "parallel spins", "energy_meV_per_magnetic_atom": 0}]}, "ground_state": {"method": "r²SCAN", "program": "dft", "energy_above_hull_meV_per_atom": 165}, "notes_on_the_results": {"notes": ["By their coarse meshes of k-points, the list's energies can be several meV off.", "The polarisation is averaged over about 0.1 eV, and is negative since it favours the minority spin.", "Spins are parallel out to 2.77 Å, and opposed in all of the Fe–Mn pairs at 2.85 Å and in none of the Fe–Fe pairs at 3.92 Å. The pairs that N bridges at over 140° are Fe–N–Fe at 3.92 Å (180°), all parallel; and Mn–N–Mn at 4.12 Å (180°), all parallel.", "This is the lowest state found from 14 collinear starts. The list's distances and energies, per Mn or Fe atom, are from rougher runs with fewer k-points, on the structure relaxed from parallel spins. With the two compared states relaxed and with the full k-points, this state lies 93 meV per Mn or Fe atom below parallel spins. The list leaves out further states, from +7.2 up."]}}